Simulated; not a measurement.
{"formula": "ScMnPdPt", "space_group": "Pmmm", "property": "electric field gradients and quadrupole couplings", "method": {"name": "r²SCAN", "program": "our DFT code", "known_error": "These runs use our DFT code's usual PAW data, as the ground state did."}, "notes": ["The gradients are for atoms at rest. Vzz is the tensor's principal value of largest size. A coupling is the size of eQVzz/h, for the isotope's tabulated quadrupole moment Q (Stone, IAEA, INDC(NDS)-0833, 2021).", "Spin–orbit coupling is left out, which can move the gradients at and beside Pt. In our tests it moved some heavy elements' by next to nothing, and Bi's in Bi₂Se₃ by over half.", "We haven't compared a gradient at Pt with measurement, so the known error doesn't cover it.", "The gradients are those of the magnetic state, whose order, uneven filling of the orbitals or slight distortion can give a site a gradient or an asymmetry that the structure's symmetry forbids. Where it makes a site's atoms differ, the largest is given. An NQR line leaves out the hyperfine field of that order, which would split it.", "The remaining notes are on the crystal's structure and ground state.", "r²SCAN can give a metal moments that are too large, or that the real one lacks, and can choose the wrong order."], "caution": "Some of these results are doubtful; see the notes after them.", "structure": {"cell": {"a": 3.539, "b": 4.257, "c": 4.269}, "sites": [["Sc", "1a", 0, 0, 0], ["Mn", "1g", 0, 0.5, 0.5], ["Pd", "1f", 0.5, 0.5, 0], ["Pt", "1d", 0.5, 0, 0.5]], "relaxed_in": "r²SCAN", "starting_structure": "a calculated one from the Alexandria database"}, "values": {"sites": {"Sc": {"Vzz_1e21_V_per_m2": 1.56, "asymmetry": 0.47, "isotope": "45Sc", "quadrupole_coupling_size_MHz": 8.31, "highest_NQR_line_MHz": 1.74}, "Mn": {"Vzz_1e21_V_per_m2": 1.96, "asymmetry": 0.76, "isotope": "55Mn", "quadrupole_coupling_size_MHz": 15.6, "highest_NQR_line_MHz": 4.3}, "Pd": {"Vzz_1e21_V_per_m2": -6.79, "asymmetry": 0.39, "isotope": "105Pd", "quadrupole_coupling_size_MHz": 108, "highest_NQR_line_MHz": 31.6}, "Pt": {"Vzz_1e21_V_per_m2": -13.6, "asymmetry": 0.11, "Vzz_axis": "along b"}}}, "ground_state": {"method": "r²SCAN", "program": "our DFT code", "energy_above_hull_meV_per_atom": 37, "magnetic_order": "antiferromagnetic"}, "notes_on_the_results": {"notes": ["By Löwdin's projections in our DFT code, Pt's d orbitals hold 9.08 electrons, and dxy + dx²−y² − (dxz + dyz)/2 − dz² is −0.01, with z along the axis of Vzz. These counts move charge from anions to cations, so they compare only between sites with like neighbours, and to about 0.03 electron. A positive imbalance makes Vzz more positive, but uneven p orbitals, which aren't counted, often outweigh it.", "The gradient at Pd and Pt is what is left of large parts that cancel. In our repeats of gradients over 0.3 × 10²¹ V/m² that passed our other checks, our DFT code's and VASP's sizes differed by over a quarter at 3 of 36 sites of Pd.", "At Sc, Mn and Pd, a coarser mesh of k-points may change the gradient by up to a quarter, or by 0.04 × 10²¹ V/m² where it is small."]}, "run_times": {"this_property": ["Our DFT code, r²SCAN single point with electric field gradients (8 atoms, 3,072 k-points, spin-polarised): 73 s on 16 vCPUs (Intel Xeon).", "Our DFT code, r²SCAN single point with electric field gradients on a coarser k-mesh as a check (8 atoms, 1,440 k-points, spin-polarised): 66 s on 16 vCPUs (Intel Xeon).", "Our DFT code, r²SCAN single point (8 atoms, 700 k-points, spin-polarised): 32 s on 16 vCPUs (AMD EPYC).", "Together these used 46 vCPU-minutes."]}}